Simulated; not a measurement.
{"formula": "HfCoAl4", "space_group": "Pmma", "property": "Bader charges", "method": {"name": "r²SCAN, with Bader's analysis of the density", "program": "our DFT code", "known_error": "In our tests on over 100 crystals, our DFT code's and VASP's mean charges of an element differed by 0.01 e in the median, and by about 0.3 e at most, in perchlorates, where our DFT code's match a calculation with all the electrons."}, "notes": ["Sites are numbered by element in the order of the structure's list, and are given only where an element's atoms differ by 0.05 e or more.", "A Bader charge is not an oxidation state: in a salt it's usually smaller, and in an alloy it also counts how the atoms share the space.", "Our own script averages the atoms' charges, and gives any maximum of the density on a bond between two like atoms of a non-metal or metalloid to those atoms.", "Electrons between the atoms, as in an electride, count as an atom's unless the density has a maximum there.", "The values leave out spin–orbit coupling.", "The remaining notes are on the crystal's structure and ground state.", "r²SCAN puts the magnetic metals Cr, Fe and Co too low in energy beside many of their compounds, so one that has been made can seem unstable, most of all where that element is among its competing phases."], "caution": "The crystal's structure or ground state is in some doubt; see the notes after the results.", "structure": {"cell": {"a": 7.461, "b": 3.848, "c": 6.478}, "sites": [["Hf", "2e", 0.25, 0, 0.3857], ["Co", "2e", 0.25, 0, 0.7973], ["Al", "2a", 0, 0, 0], ["Al", "2f", 0.25, 0.5, 0.0485], ["Al", "4j", 0.0656, 0.5, 0.6849]], "relaxed_in": "r²SCAN", "starting_structure": "a calculated one from the Alexandria database"}, "values": {"mean_charges_e": {"Hf": 1.22, "Co": -4.56, "Al": 0.83}, "charges_of_unlike_sites_e": {"Al1": 1.31, "Al2": 0.58, "Al3": 0.72}, "mean_basin_volumes_Å3": {"Hf": 16.8, "Co": 29.5, "Al": 11.7}}, "ground_state": {"method": "r²SCAN", "program": "our DFT code", "energy_above_hull_meV_per_atom": 124, "magnetic_order": "ferromagnetic"}, "notes_on_the_results": {"notes": ["The remaining notes are on the crystal's structure and ground state.", "DFT often gives a metal weak moments that the real one lacks, so this one's may not be real."]}, "run_times": {"this_property": ["Our DFT code, r²SCAN single point with Bader charges (12 atoms, 480 k-points, spin-polarised): 42 s on 16 vCPUs (AMD EPYC)."]}}